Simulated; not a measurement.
{"reaction": "[GaCl₃(H₂O)] + Cl⁻ ⇌ [GaCl₄]⁻ + H₂O", "what": "Binding of Cl⁻, to give Ga(III) with 4 × chloride, at a net charge of −1", "ligand": {"name": "chloride", "as_a_neutral_molecule": "HCl", "SMILES_without_its_movable_protons,_and_with_its_donors_numbered": "[Cl-:1]"}, "about": "An equilibrium in water at 25 °C and infinite dilution, of the sort that decides what wet etches, cleans and polishes dissolve and keep in solution. A complex here has one central atom, and is given in its lowest form found, with whatever number of bound waters that has. Ions and ligands are crossed to fill series, so many of these species would really precipitate, polymerise or react further, or form too slowly to be seen, and none of that is considered.", "series": ["Binding of Cl⁻, to give M(III) with 4 × chloride, at a net charge of −1", "Binding of L, with a charge of −1, to give Ga(III) with 4 × L, at a net charge of −1", "Binding of Cl⁻, to give Ga(III) with n × chloride, at a net charge of +3 − n"], "method": {"solvent": "There are two models of the water, both inside a continuum. The fuller one gives each solute 12 explicit outer waters, beyond any that are bound to its centre. The other has no outer waters. The continuum has no hydrogen bonds, and hydrates small or highly charged ions too weakly, so without outer waters a reaction that neutralises charge is often too favourable by many powers of ten.", "structures": "The learned potential OrbMol-v2, with a cheap continuum and corrections from DFT, searched the number of bound waters, the donors, the protons' places, the shape and the conformation. The lowest forms were then relaxed in B3LYP-D4 by PySCF, in C-PCM water with SMD's radii, with def2-SVP on H to F, def2-TZVP on heavier atoms (less the main groups' f functions), and diffuse functions on N, chalcogens and halogens. They were ranked by their free energy in ωB97M-V, the main method, less 8 kJ/mol for each bound water, which is our estimate of its gain from outer waters. The lowest was given outer waters, as were any close second and any likely form with one or two more bound waters, which may last only among outer ones. The lowest of those was then taken, by that method and the potential's vibrations, or by DFT's own where those were in doubt. It's used in every method. The model with no outer waters uses the form from which that cluster was begun, which needn't be its own lowest. Except under its clusters, a species is described below as it is with no outer waters.", "outer_waters": "The learned potential searched about 250 arrangements of the outer waters on that form, and B3LYP-D4 relaxed the whole of the likeliest cluster in which the solute keeps its protons and ligands. Its vibrations are from one-sided differences of DFT's forces, less the potential's estimate of their anharmonic error. A solute X has the chemical potential of X(H₂O)₁₂, less that of (H₂O)₁₂ at a twelfth of the liquid's concentration. One minimum so stands for the liquid's many arrangements. Bound waters may come off as it relaxes, which leaves more than 12 outer ones, and those further ones are subtracted at water's own chemical potential. The solute's conformation isn't searched again among the waters, so it may keep an inner hydrogen bond that they would really open. A free ligand, or an ion with only water's ligands, usually has the mean of two or three independent searches. Any CCSD(T) value with outer waters is ωB97M-V's, plus what CCSD(T) changes in the reaction without them, in which each proton is for this counted as H₃O⁺ less H₂O. There is none if a species has another form among the waters.", "free_energies": "All methods share the terms for nuclear motion: a rigid rotor with B3LYP-D4's unscaled harmonic vibrations, from differences of its forces, with Grimme's free-rotor entropy for modes under about 100 cm⁻¹. Small imaginary wavenumbers, which waters' nearly free turns often give, count as real. The terms include the spin's multiplicity and the symmetry number, which for a complex and its clusters is that of its donors on the nearest ideal polyhedron, halved if it's chiral and its ligand isn't. A linear complex has the whole molecule's, if that is larger. Other forms, conformers and orbital degeneracy aren't counted. Solutes are at 1 mol/L, and water is the pure liquid.", "energies": "Final energies are single points by PySCF, in the def2-TZVPD basis with density fitting, in SMD's continuum of water at 25 °C, with SMD18's radii for Br and I and at least 2 Å for each metal. Elements past Kr have def2's scalar-relativistic core potentials, and there is no other relativity, no spin–orbit coupling and no counterpoise correction. The second continuum is C-PCM, with 1.2 times the van der Waals radii (1.32 Å for H, and at least 2.4 Å for metals) and no surface tensions. The values in a vacuum are on the same structures. There most ions with two or more negative charges don't bind their last electrons, which only the basis holds in. CCSD(T) is a composite estimate of its basis limit in a vacuum, with ωB97M-V's solvation energy added: Hartree–Fock in quadruple zeta, MP2's correlation extrapolated from triple and quadruple zeta (both by PySCF), and Psi4's DLPNO-CCSD(T) less its local MP2 in triple zeta, with its normal cut-offs, but for a tight one on pairs and looser ones on triples. The bases are jun-cc-pV(n+d)Z for H, B to F and Al to Cl, cc-pwCVnZ for the d block, and aug-cc-pwCVnZ less its highest diffuse shell for the heavier p block, with core potentials from Cu on. The d block's outer cores and the heavier p block's d shells are correlated, and other cores are frozen. On 14 small reactions of ours, the local approximation was 0.014 eV (0.6% of their mean size) from canonical CCSD(T) on average, and at most 0.04 eV (3%), and bound every complex a little too weakly.", "water": "With outer waters, a water molecule's chemical potential is the step from (H₂O)₁₂ to (H₂O)₁₃, by the means of about 16 searches of each. Without them, it's that of one molecule in the continuum, at 55.34 mol/L.", "properties": "Charges, spins and Wiberg's bond orders are of ωB97M-V's orbitals in SMD, in intrinsic atomic orbitals that are built on the free atoms' Hartree–Fock orbitals. The frontier levels are that calculation's too, where the lowest empty one is often a diffuse state, and the dipole is about the centre of mass.", "tests": "Of 464 species that were searched again with twice the starts, 13 came out over 14 kJ/mol lower with outer waters, which is 2.5 powers of ten in a constant, and 13 as much higher. The largest fall was 25 kJ/mol. Of 925 searches of outer waters on ions that had several, 1 ended over 25 kJ/mol above their middle one, or the lower of two. Such a stray is left out, but wouldn't be noticed in a complex with a ligand, which nearly always has only one. In 189 reactions with no outer waters, ωB97M-V/def2-QZVPPD was 2.9 kJ/mol from the main method on average (4.2% of their free energies' mean size). In 189 reactions with no outer waters, ωB97M-V by Psi4 was 0.9 kJ/mol from the main method on average (1.3% of their free energies' mean size).", "runs": "The runs below include those on rival forms, whose warnings needn't apply to the forms that are used."}, "results": [{"model": "with 12 outer waters", "equation": "[GaCl₃(H₂O)] + Cl⁻ ⇌ [GaCl₄]⁻ + H₂O", "known_error": "Against 553 binding constants that were measured, or follow from measured constants, ωB97M-V's values with 12 outer waters were 2.5 powers of ten off on average (50% of their mean size), with a mean error of +1.8. The other methods' average misses were: PBE0-D3(BJ) 3.3, r²SCAN-D4 2.9, CCSD(T) 2.5 (on 131). Between like-charged cases that differ only in the ion or the ligand, the 2741 changes were off by 67% of their measured mean size, and 92% of the 1754 of a power of ten or more had the right sign. Within one oxidation state, the 2708 changes were off by 67% of their measured mean size, and 92% of the 1736 of a power of ten or more had the right sign. The check of ωB97M-V, whose marks were 2 powers of ten, 50% and 85%, was missed. For the 270 with a ligand that we class, like this one, as binding by one donor, the mean error was +0.3, with a standard deviation of 1.9. For the 16 with this case's charges, the mean error was −0.1, with a standard deviation of 2.0. For the 7 with this ion, the mean error was +3.3, with a standard deviation of 3.2. For the 39 with this ligand, the mean error was −1.0, with a standard deviation of 2.0.", "scatter": "Independent searches of one solute's outer waters scatter by about 6 kJ/mol, which here is a standard deviation of about 1.5 in the value.", "log₁₀ K of binding": {"ωB97M-V": -3.0, "PBE0-D3(BJ)": -4.1, "r²SCAN-D4": -5.3, "CCSD(T)": -2.0}, "agreement": "The 4 methods agree in sign, and span 3.3, or 110% of ωB97M-V's value. They share the structures and the model of the water, whose errors aren't in that spread."}, {"model": "with no outer waters", "equation": "[GaCl₃(H₂O)] + Cl⁻ ⇌ [GaCl₄]⁻ + H₂O", "known_error": "Against 553 binding constants that were measured, or follow from measured constants, ωB97M-V's values with no outer waters were 9.3 powers of ten off on average (185% of their mean size), with a mean error of +9.3. The other methods' average misses were: PBE0-D3(BJ) 10.0, r²SCAN-D4 10.1, LC-ωPBE-D3(BJ) 10.4, CCSD(T) 9.1 (on 188). Between like-charged cases that differ only in the ion or the ligand, the 2741 changes were off by 121% of their measured mean size, and 93% of the 1754 of a power of ten or more had the right sign. Within one oxidation state, the 2708 changes were off by 120% of their measured mean size, and 93% of the 1736 of a power of ten or more had the right sign. The check of ωB97M-V, whose marks were 2 powers of ten, 50% and 85%, was missed. For the 270 with a ligand that we class, like this one, as binding by one donor, the mean error was +6.9, with a standard deviation of 5.1. For the 16 with this case's charges, the mean error was +8.7, with a standard deviation of 4.2. For the 7 with this ion, the mean error was +16.2, with a standard deviation of 8.6. For the 39 with this ligand, the mean error was +8.3, with a standard deviation of 4.2.", "log₁₀ K of binding": {"ωB97M-V": 12.4, "PBE0-D3(BJ)": 13.2, "r²SCAN-D4": 12.8, "LC-ωPBE-D3(BJ)": 13.2, "CCSD(T)": 13.4}, "agreement": "The 5 methods agree in sign, and span 1.0, or 8% of ωB97M-V's value. They share the structures and the model of the water, whose errors aren't in that spread.", "in_another_continuum": {"ωB97M-V in C-PCM": 11.1}}], "free_energy's_parts_kJ_per_mol": {"ωB97M-V energy in a vacuum": -221.9, "ωB97M-V SMD solvation": 152.5, "B3LYP-D4 nuclear motion, with spin and symmetry": -1.4, "total with no outer waters": -70.8, "ωB97M-V change to the model with outer waters": 87.6, "total with 12 outer waters": 16.8}, "species": [{"species": "[GaCl₃(H₂O)]", "spin": "singlet", "coordination_number": 4, "shape": "tetrahedral", "bonds_to_the_centre": [{"donor": "Cl", "B3LYP-D4_lengths_Å": [2.186, 2.187, 2.188], "ωB97M-V_bond_orders": [0.86, 0.86, 0.85]}, {"donor": "H₂O", "B3LYP-D4_lengths_Å": [1.991], "ωB97M-V_bond_orders": [0.39]}], "ωB97M-V_charges_e": {"Ga": 0.94, "Cl, on average": -0.4, "H₂O": 0.26}, "most_positive_proton": {"on": "O", "ωB97M-V_charge_e": 0.463, "B3LYP-D4_bond_length_Å": 0.976}, "ωB97M-V_levels_eV": {"highest filled": -10.999, "lowest empty": 0.235}, "ωB97M-V_dipole_D": 8.43, "ωB97M-V_SMD_solvation_energy_kJ_per_mol": -87.0, "CCSD_T1_diagnostic": 0.0106, "B3LYP-D4_zero_point_energy_kJ_per_mol": 75.3, "symmetry_number": 3, "searched": {"relaxations by the learned potential": 352, "constitutions ranked by DFT": 11, "forms that DFT began to relax": 10}, "other_forms": [{"form": "[GaCl₃(H₂O)₂]", "spin": "singlet", "shape": "trigonal bipyramidal", "donors": {"Cl": 3, "H₂O": 2}, "free_energy_above_it_with_no_outer_waters_kJ_per_mol": {"ωB97M-V": 6.8, "PBE0-D3(BJ)": 11.1, "r²SCAN-D4": 5.5, "LC-ωPBE-D3(BJ)": 12.3}}, {"form": "[GaCl₃(H₂O)₃]", "spin": "singlet", "shape": "octahedral", "donors": {"Cl": 3, "H₂O": 3}, "free_energy_above_it_with_no_outer_waters_kJ_per_mol": {"ωB97M-V": 21.6, "PBE0-D3(BJ)": 31.4, "r²SCAN-D4": 18.7, "LC-ωPBE-D3(BJ)": 35.1}}], "forms_compared_with_outer_waters": {"about": "Each is from its own search, and as DFT left it. Their free energies are by ωB97M-V and the learned potential's vibrations, and are unsure by about 10 kJ/mol. ", "forms": [{"form": "[GaCl₃(H₂O)]", "spin": "singlet", "shape": "tetrahedral", "donors": {"Cl": 3, "H₂O": 1}, "free_energy_kJ_per_mol": 0}, {"form": "[GaCl₃(H₂O)₂]", "spin": "singlet", "shape": "trigonal bipyramidal", "donors": {"Cl": 3, "H₂O": 2}, "free_energy_kJ_per_mol": 0}, {"form": "[GaCl₃(H₂O)₃]", "spin": "singlet", "shape": "octahedral", "donors": {"Cl": 3, "H₂O": 3}, "free_energy_kJ_per_mol": 1}]}, "its_clusters_with_outer_waters": [{"hydrogen_bonds_given_to_the_outer_waters": 2, "hydrogen_bonds_taken_from_them": 3, "ωB97M-V_charge_on_them_e": 0.21, "B3LYP-D4_bonds_to_the_centre_Å": {"Cl": [2.205, 2.211, 2.212], "H₂O": [1.887]}, "ωB97M-V_chemical_potential_less_that_with_no_outer_waters_kJ_per_mol": -10.3}]}, {"species": "Cl⁻", "spin": "singlet", "ωB97M-V_most_negative_donor's_charge_e": -1.0, "ωB97M-V_levels_eV": {"highest filled": -8.9, "lowest empty": 2.17}, "ωB97M-V_dipole_D": 0.0, "ωB97M-V_SMD_solvation_energy_kJ_per_mol": -269.7, "CCSD_T1_diagnostic": 0.0066, "B3LYP-D4_zero_point_energy_kJ_per_mol": 0.0, "symmetry_number": 1, "its_clusters_with_outer_waters": [{"hydrogen_bonds_given_to_the_outer_waters": 0, "hydrogen_bonds_taken_from_them": 4, "ωB97M-V_charge_on_them_e": -0.25, "ωB97M-V_chemical_potential_less_that_with_no_outer_waters_kJ_per_mol": -32.2}, {"hydrogen_bonds_given_to_the_outer_waters": 0, "hydrogen_bonds_taken_from_them": 4, "ωB97M-V_charge_on_them_e": -0.27, "ωB97M-V_chemical_potential_less_that_with_no_outer_waters_kJ_per_mol": -30.5}, {"hydrogen_bonds_given_to_the_outer_waters": 0, "hydrogen_bonds_taken_from_them": 4, "ωB97M-V_charge_on_them_e": -0.26, "ωB97M-V_chemical_potential_less_that_with_no_outer_waters_kJ_per_mol": -31.9}]}, {"species": "[GaCl₄]⁻", "spin": "singlet", "coordination_number": 4, "shape": "tetrahedral", "bonds_to_the_centre": [{"donor": "Cl", "B3LYP-D4_lengths_Å": [2.219, 2.219, 2.219, 2.219], "ωB97M-V_bond_orders": [0.79, 0.79, 0.79, 0.79]}], "ωB97M-V_charges_e": {"Ga": 0.76, "Cl, on average": -0.44}, "ωB97M-V_levels_eV": {"highest filled": -10.611, "lowest empty": 0.405}, "ωB97M-V_dipole_D": 0.01, "ωB97M-V_SMD_solvation_energy_kJ_per_mol": -173.4, "CCSD_T1_diagnostic": 0.0101, "B3LYP-D4_zero_point_energy_kJ_per_mol": 11.9, "B3LYP-D4_symmetric_stretch_of_the_bonds_to_the_centre_cm⁻¹": 325, "symmetry_number": 12, "searched": {"relaxations by the learned potential": 352, "constitutions ranked by DFT": 5, "forms that DFT began to relax": 3}, "B3LYP-D4_harmonic_wavenumbers_cm⁻¹": "102 102 133 134 134 326 355 355 356", "B3LYP-D4_atoms_Å": "Ga 0.000 0.000 0.000; Cl 0.808 -0.868 1.876; Cl 1.670 0.820 -1.209; Cl -1.048 -1.578 -1.156; Cl -1.431 1.624 0.490", "its_clusters_with_outer_waters": [{"hydrogen_bonds_given_to_the_outer_waters": 0, "hydrogen_bonds_taken_from_them": 4, "ωB97M-V_charge_on_them_e": -0.14, "B3LYP-D4_bonds_to_the_centre_Å": {"Cl": [2.204, 2.219, 2.225, 2.232]}, "ωB97M-V_chemical_potential_less_that_with_no_outer_waters_kJ_per_mol": 36.7}], "the_first_cluster's_B3LYP-D4_atoms_Å": "Ga 0.000 0.000 0.000; Cl 1.191 -1.563 1.059; Cl 1.344 1.644 -0.592; Cl -0.951 -0.849 -1.823; Cl -1.584 0.743 1.365; O -3.371 -2.028 1.957; H -3.836 -2.347 1.141; H -2.956 -1.184 1.705; O 0.811 -7.381 -3.485; H 0.587 -6.542 -3.011; H 0.030 -7.945 -3.380; O 0.289 -4.922 -2.401; H -0.494 -4.671 -1.860; H 1.043 -4.398 -2.031; O 2.356 -3.296 -1.607; H 2.248 -2.652 -2.350; H 2.082 -2.803 -0.815; O 0.979 -6.137 -6.020; H 0.928 -6.656 -5.187; H 0.726 -5.234 -5.735; O 1.861 -1.647 -3.783; H 1.257 -0.984 -3.414; H 1.266 -2.293 -4.235; O -0.980 -5.742 3.659; H -1.085 -5.050 2.965; H -1.068 -6.581 3.184; O 0.244 -3.650 -4.811; H 0.156 -4.117 -3.939; H -0.653 -3.361 -5.040; O -1.853 -3.911 -0.949; H -1.605 -3.008 -1.221; H -1.592 -3.945 0.006; O -1.254 -3.759 1.734; H -2.004 -3.138 1.919; H -0.466 -3.188 1.706; O -5.127 -1.590 4.064; H -4.527 -1.734 3.296; H -5.903 -1.150 3.688; O -4.469 -3.169 -0.269; H -3.611 -3.493 -0.630; H -4.814 -2.564 -0.944"}], "run_times": ["a search by a learned potential (OrbMol-v2, with a cheap continuum), with single points by B3LYP-D4 in C-PCM water in PySCF, 3 runs (3 to 11 atoms): 18 to 74 s each on 8 vCPUs (AMD EPYC, Intel Xeon).", "relaxation of the likeliest forms by B3LYP-D4 in C-PCM water, in PySCF, 3 runs (8 to 13 atoms): 76 to 351 s each on 8 vCPUs (AMD EPYC).", "a search by a learned potential (OrbMol-v2, with a cheap continuum), with single points and forces by B3LYP-D4 in C-PCM water in PySCF, 2 runs (11 to 13 atoms): 80 to 114 s each on 8 vCPUs (AMD EPYC).", "relaxation of the likeliest forms by B3LYP-D4 in C-PCM water, in PySCF, 2 runs (3 to 5 atoms): 17 to 31 s each on 4 vCPUs (AMD EPYC, Intel Xeon).", "vibrations by B3LYP-D4 in C-PCM water, in PySCF, 4 runs (3 to 10 atoms): 5 to 230 s each on 4 vCPUs (AMD EPYC).", "def2-TZVPD single points in PySCF, in four functionals in SMD water, and in ωB97M-V also in C-PCM and a vacuum, 9 runs (1 to 13 atoms): 9 to 254 s each on 4 vCPUs (AMD EPYC).", "vibrations by B3LYP-D4 in C-PCM water, in PySCF (13 atoms): 177 s on 16 vCPUs (Intel Xeon).", "a search for forms with more bound waters by a learned potential (OrbMol-v2, with a cheap continuum), with single points by B3LYP-D4 in C-PCM water in PySCF, 2 runs (11 to 13 atoms): 23 to 38 s each on 8 vCPUs (AMD EPYC, Intel Xeon).", "a search of outer waters by a learned potential (OrbMol-v2, with a cheap continuum), 7 runs (37 to 49 atoms): 419 to 909 s each on 32 vCPUs (AMD EPYC).", "relaxation with outer waters by B3LYP-D4 in C-PCM water, in PySCF, 7 runs (37 to 49 atoms): 310 to 834 s each on 16 vCPUs (AMD EPYC, Intel Xeon).", "def2-TZVPD single points in PySCF, in three functionals in SMD water, 4 runs (41 to 49 atoms): 644 to 940 s each on 16 vCPUs (AMD EPYC, Intel Xeon).", "vibrations with outer waters by B3LYP-D4 in C-PCM water, in PySCF, 6 runs (37 to 43 atoms): 642 to 1,603 s each on 32 vCPUs (AMD EPYC, Intel Xeon).", "single point by B3LYP-D4 in C-PCM water, in PySCF (1 atoms): 11 s on 4 vCPUs (AMD EPYC).", "def2-TZVPD single points in PySCF, in three functionals in SMD water, 3 runs (37 atoms): 535 to 639 s each on 8 vCPUs (AMD EPYC, Intel Xeon)."]}